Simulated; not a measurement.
{"formula": "YZnSbO", "space_group": "P4/nmm", "property": "lattice thermal conductivity", "of": {"temperature_K": 600}, "method": {"name": "the phonons' Boltzmann equation with three-phonon, four-phonon and isotope scattering, and wave-like tunnelling between branches, on forces from r²SCAN", "program": "The DFT code, phono3py 4.13 and FourPhonon 1.3, with our own scripts for the force constants", "known_error": "In our test of r²SCAN near 300 K on 7 crystals with such strongly damped phonons, it was typically a factor of 1.4 from the measured value, and mostly too low."}, "notes": ["The crystal is taken as perfectly ordered, and any mixing of its elements on one kind of site, as in a solid solution, would usually lower the conductivity, and greatly if their masses differ widely.", "The conductivity is a mean over directions, for the perfect lattice as it is at 0 K, whether or not that survives to this temperature.", "The force constants were fitted to the forces in 90 randomly displaced supercells, with Born charges found by perturbation theory with r²SCAN.", "The strongest bonds set the cubic forces' share, which says little of a loosely held atom.", "The carriers' medians are weighted by the heat that each mode carries, and that of the free path needn't be the product of the other two. These medians follow whichever modes still carry the heat, so more scattering can raise them.", "The carriers' speed along a direction is only its part that way, and the figures that name no direction are of the mean.", "Branches are counted from the lowest at each wavevector.", "The phonons' mesh has 1,575 wavevectors, and a listed mode's share of the heat is that of all its equivalent wavevectors together. The modes nearest Γ also stand for the longer waves that the mesh misses, so their shares, and those of the lowest frequencies, depend on the mesh. The four-phonon rates are sampled at random, so the lifetime and share of a mode that is scattered mostly that way can be far off.", "Tunnelling between branches is in the conductivity, and is left out of the shares of the heat and of the medians.", "Wavevectors q are in the reciprocal axes of the conventional cell.", "The values leave out spin–orbit coupling.", "The remaining notes are on the crystal's structure and ground state.", "With spin–orbit coupling a gap in r²SCAN is usually too narrow, so it needn't be nearer the real one than the gap without."], "caution": "Some of these results are doubtful; see the notes after them.", "structure": {"origin_choice": 2, "cell": {"a": 4.068, "c": 9.431}, "sites": [["Y", "2c", 0.25, 0.25, 0.3916], ["Zn", "2a", 0.75, 0.25, 0], ["Sb", "2c", 0.25, 0.25, 0.8122], ["O", "2b", 0.75, 0.25, 0.5]], "relaxed_in": "r²SCAN", "starting_structure": "a calculated one from the Alexandria database"}, "values": {"conductivity_W_per_m_K": 1.4, "conductivity_by_axis_W_per_m_K": {"a": 1.7, "b": 1.7, "c": 0.81}, "isotopically_pure_conductivity_W_per_m_K": 1.4, "conductivity_in_100_nm_grains_W_per_m_K": 1.2, "conductivity_by_axis_within_one_100_nm_grain_W_per_m_K": {"a": 1.6, "b": 1.6, "c": 0.59}, "frequency_below_which_heat_is_carried_in_100_nm_grains_cm-1": {"50%": 75, "90%": 403}, "percent_of_heat_by_the_lowest_three_branches_in_100_nm_grains": 42, "lattice_thermal_diffusivity_mm2_per_s": 0.69, "isochoric_heat_capacity_MJ_per_m3_K": 2.07, "heat_carriers": {"median_free_path_nm": 2.4, "median_speed_km_per_s": 2.4, "median_lifetime_ps": 1.2, "percent_of_heat_capacity_that_carries_half_the_heat": 4.1}, "heat_carriers_along_the_best_direction": {"median_speed_km_per_s": 1.9, "median_lifetime_ps": 0.92, "percent_of_heat_capacity_that_carries_half_the_heat": 3.6}, "heat_carriers_along_the_worst_direction": {"median_speed_km_per_s": 2.0, "median_lifetime_ps": 12, "percent_of_heat_capacity_that_carries_half_the_heat": 0.09}, "frequency_below_which_heat_is_carried_cm-1": {"50%": 59, "90%": 392}, "percent_of_heat_by_frequency_cm-1": {"0 to 50": 46, "50 to 100": 20, "100 to 150": 6, "150 to 200": 3, "200 to 250": 3, "250 to 300": 0, "300 to 350": 5, "350 to 400": 8, "400 to 450": 4, "over 450": 4}, "percent_of_heat_by_branch": {"1": 11, "2": 19, "3": 20, "4": 6, "5": 4, "6": 3, "7 to 24": 37}, "modes_that_carry_the_most_heat": [{"branch": 3, "at": "q = (1/15, 0, 0)", "equivalent_wavevectors": 4, "frequency_cm-1": 28, "speed_km_per_s": 4.8, "lifetime_ps": 22, "percent_of_heat": 5.5}, {"branch": 2, "at": "q = (1/15, 0, 1/7)", "equivalent_wavevectors": 8, "frequency_cm-1": 17, "speed_km_per_s": 2.5, "lifetime_ps": 38, "percent_of_heat": 4.2}, {"branch": 3, "at": "q = (0, 0, 1/7)", "equivalent_wavevectors": 2, "frequency_cm-1": 19, "speed_km_per_s": 3.8, "lifetime_ps": 54, "percent_of_heat": 3.8}, {"branch": 3, "at": "q = (1/15, 0, 1/7)", "equivalent_wavevectors": 8, "frequency_cm-1": 31, "speed_km_per_s": 4.2, "lifetime_ps": 8.3, "percent_of_heat": 2.6}, {"branch": 2, "at": "q = (1/15, 1/15, 0)", "equivalent_wavevectors": 4, "frequency_cm-1": 24, "speed_km_per_s": 2.9, "lifetime_ps": 28, "percent_of_heat": 2.1}, {"branch": 2, "at": "q = (1/15, 1/15, 1/7)", "equivalent_wavevectors": 8, "frequency_cm-1": 26, "speed_km_per_s": 2.7, "lifetime_ps": 17, "percent_of_heat": 1.9}, {"branch": 1, "at": "q = (1/15, 1/15, 1/7)", "equivalent_wavevectors": 8, "frequency_cm-1": 19, "speed_km_per_s": 2.1, "lifetime_ps": 16, "percent_of_heat": 1.1}, {"branch": 2, "at": "q = (2/15, 1/15, 1/7)", "equivalent_wavevectors": 16, "frequency_cm-1": 31, "speed_km_per_s": 2.7, "lifetime_ps": 5.6, "percent_of_heat": 1.1}], "heat_capacity_weighted_anharmonic_linewidth_percent_of_frequency": 7.7, "cubic_forces_at_classical_thermal_displacements_percent_of_harmonic": 27, "four_phonon_percent_of_heat_carrying_phonons_scattering": 20, "tunnelling_percent_of_conductivity": 16}, "ground_state": {"method": "r²SCAN", "program": "dft", "energy_above_hull_meV_per_atom": 13, "magnetic_order": "none"}, "notes_on_the_results": {"notes": ["The conductivity would be 23% higher without four-phonon scattering, and 2% lower in the relaxation-time approximation.", "Our own correction for the longest sound waves, which phono3py's mesh samples poorly, gives 8% of the conductivity.", "The grains' walls are taken to scatter every phonon. The conductivity in grains includes 0.22 W/(m K) of tunnelling, which was calculated again with the walls' scattering added to the modes' widths. The values by axis within one grain include tunnelling.", "Tunnelling isn't calculated again for the mean values without four-phonon scattering and with one isotope of each element, but is held at 0.22 W/(m K).", "By the fitted force constants, the lowest optical mode at Γ is 53 cm⁻¹, moving the atoms mostly perpendicular to c, with 55% of its kinetic energy on Y, 22% on Zn and 15% on Sb; and the lowest mode of the waves that double the cell, at Z, is 33 cm⁻¹, moving the atoms mostly perpendicular to c, with 75% of its kinetic energy on Y and 13% on Sb. Under 40 cm⁻¹ the fit can be off by tens of cm⁻¹, and can hide a weak instability. A mode can be low because its atoms are heavy, so these shares needn't show which atom is held most loosely.", "At 600 K its phonons are strongly damped. Heat then also shifts their frequencies, which is left out, and can change the value by a third or more.", "A separate calculation of its harmonic spectrum, by frozen waves, found no imaginary mode at its own wavevectors.", "The remaining notes are on the crystal's structure and ground state.", "In r²SCAN, a gap as narrow as this crystal's is often half the real one, or less."]}, "run_times": {"this_property": ["Drawing of randomly displaced supercells: 1 s on 4 vCPUs (AMD EPYC).", "r²SCAN single point, 94 runs: from 9 s (24 atoms, 45 k-points) to 51 s (40 atoms, 4×4×4 k-mesh) on 16 vCPUs, summing to 34 min.", "r²SCAN DFPT permittivity and Born charges with their ground state (8 atoms, 144 k-points, 784-point k-mesh for the density and further k-points of its own for the field's response): 60 s on 16 vCPUs (AMD EPYC).", "phono3py and FourPhonon, phonon Boltzmann transport with three-phonon scattering and randomly sampled four-phonon processes, after a fit of force constants to given forces (8 atoms, 1,575 three-phonon q-points): 3.9 min on 16 vCPUs (AMD EPYC).", "Together these used 10 vCPU-hours."]}}